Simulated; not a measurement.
{"formula": "Y6ZnTe3Se2", "space_group": "C2/m", "property": "orbital make-up of the electronic states", "method": {"name": "r²SCAN+rVV10, with Löwdin's projections of the states", "program": "our DFT code", "known_error": "In our tests on 61 crystals, our DFT code and VASP agreed within 0.05 eV on a centre and 1 point on a share nine times in ten, but another choice of orbitals often changes a share by 10 to 60% of itself, and typically moves a centre by 0.1 eV, or by 0.3 for an early metal's d and 0.7 for a metal's p."}, "notes": ["Our DFT code projects the states on free atoms' orbitals, made orthogonal by Löwdin's method, and our own script averages over energy, so counts and shares are approximate.", "A shell's centre is the mean energy of the middle 80% of its filled states, over all its element's atoms, and its marks are the means around their 10% and 90% points. Its count includes its share of the bonds, so a formally empty shell has one too.", "In our tests against measurement (in arXiv:1505.05245 and arXiv:2007.11150), r²SCAN put the d states of Zn and Cd 1.6 to 3.2 eV too high.", "Energies are from the Fermi level, and states are counted down to −17 eV. A shell may have gaps between its marks, so its centre is a mean and needn't be a level. Weight in a distant band can pull a mark far out, and the centre too.", "Densities of states are of both spins, and are converged to about 5%, except beside narrow peaks and in dips. Those at the Fermi level are averaged over about 0.1 eV, so beside a steep edge they take in its tail.", "The rest of the states lies in shells that aren't named, such as most elements' outer s, or in no orbital, as between the atoms. Most metals' empty p shells aren't projected on, so their neighbours' counts and shares take in part of that weight.", "The d shell of Y is wide enough to take in part of the neighbours' states, so its weight in the filled states and at the Fermi level can be too high.", "These states are calculated without spin–orbit coupling, which would split Se 4p and Te 5p."], "values": {"filled_shells": {"Y 4d": {"electrons_per_atom": 2.2, "centre_eV": -2.9, "lower_mark_eV": null, "upper_mark_eV": -0.5}, "Zn 3d": {"electrons_per_atom": 9.9, "centre_eV": -7.17, "lower_mark_eV": -7.2, "upper_mark_eV": -7.1}, "Te 5s": {"electrons_per_atom": 1.6, "centre_eV": -12.59, "lower_mark_eV": -12.9, "upper_mark_eV": -12.1}, "Te 5p": {"electrons_per_atom": 4.6, "centre_eV": -4.2, "lower_mark_eV": -5.6, "upper_mark_eV": -3.1}, "Se 4p": {"electrons_per_atom": 4.6, "centre_eV": -4.98, "lower_mark_eV": -5.9, "upper_mark_eV": -3.9}}, "states_at_the_fermi_level_per_eV_per_atom": 0.35, "mean_states_per_eV_per_atom_in_ranges_from_the_fermi_level": {"−1.5 to 0 eV": 0.44, "−0.3 to 0 eV": 0.31, "0 to 0.3 eV": 0.41, "0 to 1.5 eV": 0.57}, "shares_at_the_fermi_level_percent": {"Y 4d": 81, "Te 5p": 6, "Se 4p": 2, "Zn 3d": 1, "the rest": 10}, "states_at_the_fermi_level_per_eV_per_atom_of_its_element": {"Y 4d": 0.57, "Zn 3d": 0.025, "Te 5s": 0.005, "Te 5p": 0.083, "Se 4p": 0.045}}, "structure": {"cell": {"a": 7.269, "b": 12.565, "c": 7.41, "beta": 108.94}, "sites": [["Y", "4i", 0.2467, 0, 0.7757], ["Y", "8j", 0.2343, 0.161, 0.2214], ["Zn", "2a", 0, 0, 0], ["Te", "2d", 0, 0.5, 0.5], ["Te", "4h", 0, 0.1716, 0.5], ["Se", "4g", 0, 0.3344, 0]], "relaxed_in": "r²SCAN+rVV10", "starting_structure": "a calculated one from the Alexandria database"}, "ground_state": {"method": "r²SCAN+rVV10", "program": "our DFT code", "energy_above_hull_meV_per_atom": 0, "magnetic_order": "none"}, "notes_on_the_results": {"notes": ["Part of Y 4d lies far down, among the s bands, which pull its lower mark down to −8.3 eV, so that isn't given as a value.", "Within 1.5 eV of the Fermi level the density of states, per eV and atom and averaged over about 0.1 eV, is highest (0.94) at −0.90 eV. It stays above half of that from −1.28 to −0.68 eV. Unaveraged, it is under 0.002, as in a gap or a very light band, from about −2.69 to −1.39 eV."]}, "run_times": {"this_property": ["Our DFT code, r²SCAN+rVV10 single point with density of states (12 atoms, 180 k-points, 1,210-point k-mesh for the density of states): 67 s on 16 vCPUs (AMD EPYC)."]}}